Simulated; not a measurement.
{"step": "CH2CH* → C2H2* + H*", "face": "HfSi(210)", "about": "Part of a network of reactions for the thermal atomic layer deposition of HfSi on itself. The slab was cut from the crystal at rev-vdW-DF2's lattice (a = 6.878, b = 3.778, c = 5.234 Å), and is 6.0 Å thick, with its lowest 42% of atoms held and Si outermost. In rev-vdW-DF2 it had the lowest surface energy of 39 endings of 9 low-index faces that aren't polar, each in its smallest cell, at chemical potentials midway between those of the film's equilibria with its two neighbouring solids. In rev-vdW-DF2's tests of this slab with Cl, CO and an adatom, a finer k-mesh than the energies' moved an energy of adsorption by up to 0.004 eV (0.2%), a wider cell (where the site was the same) by 0.009 eV (0.5%), and more held layers by 0.07 eV (4.1%), where the percentages are of those energies' mean size.", "method": "Plane-wave PAW DFT in our DFT code. rev-vdW-DF2 made the structures and vibrations, from starts that learned potentials proposed, and r²SCAN+rVV10, optB88-vdW and RPBE are single points on those structures. optB88-vdW is close kin to rev-vdW-DF2, so their agreement shows little, and RPBE has no dispersion, so it binds large fragments too weakly. A star marks what is adsorbed. Each fragment is alone in its cell on a clean face, where a film that grows is crowded and rough. Energies are electronic, with no zero-point energy unless they say so. The slab is Hf24Si24, with its lowest 20 atoms held, in a cell of 1.07 nm² by 22.5 Å, with a dipole correction. Its k-mesh is 2×2 shifted for structures and 3×3 for energies, which are extrapolated from a Gaussian smearing of 0.2 eV. Each energy had a search for lower electronic states. rev-vdW-DF2's also tested for a magnet, and the other methods have spin only where it found one. Wavenumbers are with the slab held still, so by the reduced mass the stretch of a bond to one of its atoms is too low, by up to about half where that atom is much the lighter. Reactants and products are each at their lowest found, and apart, from runs that aren't among those timed here. Atoms count as bonded within 1.22 times the sum of their covalent radii plus 0.1 Å, and hollows of different stacking aren't told apart.", "search": "The learned potential PET-MAD began 18 scans and 40 guesses with the bonds half made, and refined the lowest, which it also tried at 24 other places. Another learned potential climbed from 32 copies of the lowest tops. DFT tried 3 of the lowest paths, and a lower one may exist. Moves between sites and conformers are taken to be faster than the step. One calculator jumped between all these structures, which is the likely cause of any warning on its trajectory's energy.", "known_errors": ["Against 15 barriers of small molecules on Ru, Rh, Ir and NiAl, derived from measurements (three are those of functionals that match molecular beams, one of them RPBE), the mean absolute error was 0.41 eV (46% of the mean size) in rev-vdW-DF2, 0.50 (55%) in r²SCAN+rVV10, 0.35 (39%) in optB88-vdW and 0.16 (18%) in RPBE. On average rev-vdW-DF2 put the 7 from the gas 0.56 eV (77%) too low, the 5 splittings on the surface 0.29 eV (31%) too low and the 3 recombinations 0.28 eV (22%) too high. In rev-vdW-DF2, 29 differences between them of over 0.2 eV (0.87 on average) were 58% off, and 86% had the right sign. So rev-vdW-DF2 missed our pass mark (0.2 eV and 25%, with differences under 50% off and 85% right in sign). RPBE met it. Trends between faces are barely tested. No measured case had a halogen, a precursor or a large ligand, or was on Mo or a silicide.", "A random 162 steps were searched again on PET-MAD alone, about three times as hard and from another seed. In rev-vdW-DF2 its top was over 0.1 eV lower (about 14% of a typical barrier) in 24, and that much higher in 11. Only 10 of the lower ones were converged saddles that lead to the products, and those were at most 0.5 eV lower.", "As a test of the program alone, VASP made r²SCAN+rVV10 single points on the same structures for 1099 steps of smaller fragments without spin. Its barriers differed from our DFT code's by a mean 0.004 eV (0.6% of their mean size), and by at most 0.03."], "outcome": "The top is a saddle that was converged on DFT's forces, with a negative curvature along its mode. DFT relaxations from its two sides gave the structures before and after it. Those could stop at 0.05 eV/Å, so either may be a shelf and no true minimum.", "top_above_the_reactants_eV": {"rev-vdW-DF2": 1.01, "r²SCAN+rVV10": 1.06, "optB88-vdW": 1.11, "RPBE": 1.15, "range": "0.14 eV, 13% of their mean size (0.10 eV without RPBE)"}, "reaction_energy_eV": {"rev-vdW-DF2": 0.24, "r²SCAN+rVV10": 0.26, "optB88-vdW": 0.31, "RPBE": 0.44, "range": "0.20 eV, 64% of their mean size (0.07 eV without RPBE)", "signs": "agree"}, "rates": {"about": "By transition-state theory, at kT/h over the highest in free energy of the top and the two sides, with no tunnelling, diffusion or count of equivalent paths. Where two fragments meet, a constant is per site, and is to be multiplied by both coverages. The adsorbate's atoms vibrate harmonically on a rigid slab, with imaginary modes and those under 50 cm⁻¹ raised to that, which understates the entropy of what is loosely bound.", "°C": [200, 300, 400], "forward": {"rev-vdW-DF2_zero_point_change_to_the_top_eV": -0.16, "rev-vdW-DF2_prefactor_over_the_top_at_300_°C_per_s": "6.2e+12", "log10_rate_constant_per_s": {"rev-vdW-DF2": [3.6, 5.3, 6.4], "r²SCAN+rVV10": [3.1, 4.8, 6.1], "optB88-vdW": [2.6, 4.4, 5.7], "RPBE": [2.1, 4.0, 5.4], "range": [1.5, 1.3, 1.0], "range_without_RPBE": [1.0, 0.9, 0.7]}}, "backward": {"rev-vdW-DF2_zero_point_change_to_the_top_eV": -0.06, "rev-vdW-DF2_prefactor_over_the_top_at_300_°C_per_s": "1.1e+13", "log10_rate_constant_per_s": {"rev-vdW-DF2": [5.4, 6.8, 7.8], "r²SCAN+rVV10": [5.1, 6.5, 7.5], "optB88-vdW": [5.2, 6.6, 7.6], "RPBE": [6.0, 7.3, 8.2], "range": [0.9, 0.8, 0.7], "range_without_RPBE": [0.3, 0.3, 0.3]}}}, "in_rev-vdW-DF2": {"apart": {"CH2CH*": "C to 2 Hf and 1 Si; H to 1 Hf; C to 1 Hf", "C2H2*": "C to 2 Hf and 1 Si (×2)", "H*": "H to 2 Hf"}, "along_the_path": {"before": {"eV_against_the_top_on_the_structures_mesh": -0.64, "parting_C3–H4_Å": 1.11, "bonded": "C to 2 Hf and 1 Si; C to 2 Hf"}, "top": {"eV_against_the_top_on_the_structures_mesh": 0.0, "parting_C3–H4_Å": 1.66, "bonded": "C to 2 Hf and 1 Si (×2); H to 1 Hf"}, "after": {"eV_against_the_top_on_the_structures_mesh": -0.67, "parting_C3–H4_Å": 2.67, "bonded": "C to 2 Hf and 1 Si (×2); H to 2 Hf"}}, "at_the_top": {"bonds_to_the_slab_Å": {"C1–Si(s)": [1.91], "C1–Hf(s)": [2.35, 2.41], "C3–Si(s)": [2.17], "C3–Hf(s)": [2.23, 2.52], "H4–Hf(s)": [1.93]}, "own_bonds_Å": {"C1–H2": 1.1, "C1–C3": 1.49, "C3–H5": 1.1}, "bader_charge_e": -1.93, "bader_charges_e": {"C1": -1.11, "H2": 0.04, "C3": -0.66, "H4": -0.26, "H5": 0.06}, "work_function_eV": {"clean": 4.4, "with_it": 4.06}, "d_band_centre_of_the_bonded_atoms_when_clean_eV": 1.4, "largest_move_of_a_slab_atom_Å": 0.3, "wavenumbers_cm-1": "1020i 247 299 350 451 517 632 728 796 936 988 1100 1478 2921 2995", "structure_Å": "C1 0.00 0.00 0.98; H2 0.38 0.45 1.92; C3 -1.33 -0.66 1.02; H4 -2.55 0.44 0.81; H5 -1.74 -0.97 1.99; Hf(s) -1.50 0.63 -0.80; Hf(s) 1.74 0.78 -0.40; Si(s) 0.35 -1.60 0.01; Hf(s) -2.07 -2.60 -0.41"}}, "run_times": ["a search for a fragment's poses with the learned potential PET-MAD (53 atoms): 84 s on 16 vCPUs (AMD EPYC).", "a search for a step's saddles with the learned potential PET-MAD (53 atoms): 539 s on 16 vCPUs (Intel Xeon).", "rev-vdW-DF2 search for a saddle and its ends in our DFT code, with the learned potential PET-MAD choosing the steps (53 atoms): 659 s on 16 vCPUs (AMD EPYC).", "rev-vdW-DF2 relaxation of a slab in our DFT code (48 atoms): 69 s on 16 vCPUs (Intel Xeon).", "rev-vdW-DF2 single point on a slab in our DFT code, with a search for lower electronic states, 3 runs (48 to 53 atoms): 25 to 404 s each on 16 vCPUs (Intel Xeon).", "r²SCAN+rVV10 single point on a slab in our DFT code, with a search for lower electronic states, 2 runs (48 to 53 atoms): 90 to 196 s each on 16 vCPUs (AMD EPYC, Intel Xeon).", "optB88-vdW single point on a slab in our DFT code, with a search for lower electronic states, 2 runs (48 to 53 atoms): 29 to 50 s each on 16 vCPUs (AMD EPYC).", "RPBE single point on a slab in our DFT code, with a search for lower electronic states, 2 runs (48 to 53 atoms): 24 to 40 s each on 16 vCPUs (AMD EPYC).", "searches for saddles and their ends with a learned potential, and not DFT (53 atoms): 15 s on one shared H100.", "rev-vdW-DF2 force constants of an adsorbate by finite differences in our DFT code (53 atoms): 415 s on 16 vCPUs (AMD EPYC)."]}